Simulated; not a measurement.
{"formula": "Sr2Ni5Ge4", "space_group": "Fmmm", "property": "optical response and colour of a metal", "method": {"name": "r²SCAN", "program": "dft", "known_error": "In our tests on 21 metals, its reflectance near 633 nm missed the measured one by 4 percentage points in the median, but by 19 to 28 in copper, TiN and AuAl₂, and in an earlier test by 38 in VN."}, "notes": ["The spectrum is that of independent particles, without local fields or spin–orbit coupling. The free electrons' damping isn't calculated, but taken as 0.1 eV. The transitions between bands are smeared by 0.1 eV, and their lifetimes, which would smooth peaks and dips, are left out.", "A reflectance is a flat surface's at normal incidence, and the colour is that of its mirror reflection in daylight. They and ε are means over polarisations. The film is free-standing and has that mean ε, and the sunlight is AM1.5G. The sphere is far smaller than the wavelength, and a value for a range is a mean over photon energy.", "The lowest plasmon is taken as the first energy at which ε₁ rises through zero with an ε₂ under 2, or under 5 if that zero is sharp. The strongest peak of energy loss can lie far higher. Over 8 eV ε₁ often grazes zero, so the plasmon can be many eV wide, and another zero could have counted. Its energy hasn't been tested against measurement."], "caution": "The crystal's structure or ground state is in some doubt; see the notes after the results.", "values": {"unscreened_plasma_energy_of_free_electrons_eV": 3.72, "least_unscreened_plasma_energy_over_polarisations_eV": 3.11, "polarisation_of_plasmon_and_onset": "along c", "lowest_plasmon_eV": 14.59, "interband_onset_eV": null, "reflectance_percent": {"450 nm": 42, "550 nm": 48, "633 nm": 47, "650 nm": 48}, "permittivity_at_633_nm": {"ε1": -0.12, "ε2": 13}, "interband_ε2": {"0.5 eV": 77, "0.75 eV": 38, "1 eV": 22, "1.25 eV": 13, "1.5 eV": 11, "2 eV": 13, "3 eV": 7.8, "5 eV": 7.9}, "plasmonic_quality_−ε1/ε2_at_633_nm": 0.01, "colour_CIELAB": {"L*": 74, "a*": -1, "b*": 6, "C*": 6}, "sunlight_absorbed_by_an_opaque_piece_percent": 46, "daylight_through_a_10_nm_film_percent": 35, "width_of_hyperbolic_range_eV": 0.0, "absorption_of_a_small_sphere_in_water_um2_per_um3": {"400 to 700 nm": 22, "700 to 1350 nm": 8.4}, "mean_interband_ε2_from_800_to_2500_nm": 28}, "structure": {"cell": {"a": 5.545, "b": 10.107, "c": 13.495}, "sites": [["Sr", "8i", 0, 0, 0.3614], ["Ni", "4a", 0, 0, 0], ["Ni", "8e", 0.25, 0.25, 0], ["Ni", "8f", 0.25, 0.25, 0.25], ["Ge", "16m", 0, 0.161, 0.1265]], "relaxed_in": "r²SCAN", "starting_structure": "a calculated one from the Alexandria database"}, "ground_state": {"method": "r²SCAN", "program": "dft", "energy_above_hull_meV_per_atom": 69, "magnetic_order": "none"}, "notes_on_the_results": {"notes": ["The free electrons' plasma energy is 3.72 eV (3.6 along a, 3.1 along b and 4.4 along c). The plasmon is given for light polarised along c, where the crystal conducts best. That polarisation's ε₁ first rises through zero at 4.00 eV, but with an ε₂ of 7.4 that is too damped to count as a plasmon. The lowest zero that is sharp, or has little loss, is the plasmon at 14.59 eV.", "For light polarised along c, the ε₂ of the transitions between bands is already over 1 at 0.3 eV, the lowest energy that is looked at, so no onset is given. A clear window, in which it stays under 1 just above the plasmon, is looked for only where the plasmon lies under 5 eV.", "At 633 nm, by axis, ε is 4.0 + 13i along a, 0.22 + 11i along b and −4.6 + 14i along c. Depending on the polarisation, it reflects 43% along a, 44% along b and 56% along c, a contrast of 13 points.", "The absorption of a small sphere of it in water has no strong, clear peak between 0.5 and 5 eV, but rises to 54 μm² per μm³ by 5 eV. The sphere's plasmon needs ε₁ near −3.5 and a small ε₂.", "From 1.31 eV to 3.99 eV, ε₁ is negative for one polarisation and positive for another, and that is the widest of several such stretches. But to count as hyperbolic it has to be larger in size than ε₂ in both, and no such range is 0.05 eV wide. Within that stretch it comes nearest at 1.48 eV, where ε is 4.4 + 11i along a, 0.55 + 13i along b and −16 + 11i along c.", "The remaining notes are on the crystal's structure and ground state.", "Another structure of this formula, one built by analogy with a form of Ba₂Ni₅Ge₄, in space group C2/m, lies 63 meV per atom below the crystal."]}, "run_times": {"this_property": ["r²SCAN single point with independent-particle optics (11 atoms, 375 k-points, 178 bands, k·p interpolation between the k-points): 4.2 min on 4 vCPUs (Intel Xeon)."]}}